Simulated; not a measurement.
{"formula": "Cs3PuF7", "space_group": "Cm", "property": "relaxed structure and formation energy", "method": {"name": "r²SCAN+U (U = 1 eV on Pu)", "program": "dft", "known_error": "On 18 oxides and halides of Np and Pu in our tests, each left out of the fit of its elements' energies, it missed measured formation enthalpies by 0.04 eV per atom on average, but, partly against estimated enthalpies, it put some halides 0.05 to 0.27 too low."}, "notes": ["The values with spin–orbit coupling rest on a further run, with no atom moved and the spins started along c. All the others leave it out.", "The hull is built from a list of measured and predicted phases of these elements, in the same method. Most of those were relaxed by a learned potential and then loosely by DFT, which in a few left the potential's cell as it was.", "The energies of the metals with a U, and of O₂, F₂ and Cl₂, each have a shift that is fitted to measured formation enthalpies.", "The density takes Pu's mass number as 244.", "A label such as Cs1 counts that element's sites, in the structure's order.", "The formation energy is relative to bcc Cs, Pu's fitted energy and F₂'s fitted energy.", "The moments on plutonium are the spins alone, without the orbital moment, which opposes the spin and is usually as large or larger. The real moments on plutonium, and their order, may be quite different, or they may vanish.", "Plutonium has no stable isotope, so this crystal is radioactive.", "The formation energy isn't corrected for spin–orbit coupling.", "In our tests on NpO₂ and PuO₂, the gap in r²SCAN+U was 0.9 to 1.4 eV too narrow (against the measured gaps in McCleskey et al., J. Appl. Phys. 113, 013515, 2013).", "With spin–orbit coupling a gap in r²SCAN+U is usually too narrow, so it needn't be nearer the real one than the gap without.", "r²SCAN+U can choose the wrong magnetic order, or give one to a crystal that really has none."], "caution": "Some of these results are doubtful; see the notes after them.", "structure": {"cell": {"a": 9.98, "b": 9.071, "c": 7.521, "beta": 130.18}, "sites": [["Cs", "2a", 0, 0, 0], ["Cs", "4b", 0.0134, 0.2693, 0.5611], ["Pu", "2a", 0.5507, 0, 0.1036], ["F", "2a", 0.3682, 0, 0.1769], ["F", "2a", 0.6938, 0, 0.9708], ["F", "2a", 0.8325, 0, 0.4452], ["F", "4b", 0.1178, 0.278, 0.2711], ["F", "4b", 0.3817, 0.16, 0.8194]], "relaxed_in": "r²SCAN+U (U = 1 eV on Pu)", "before_relaxation": {"source": "a calculated one from the Alexandria database", "space_group": "Cm", "cell": {"a": 9.953, "b": 9.18, "c": 7.56, "beta": 128.9}, "sites": [["Cs", "2a", 0, 0, 0], ["Cs", "4b", 0.0101, 0.2643, 0.5563], ["Pu", "2a", 0.547, 0, 0.102], ["F", "2a", 0.3734, 0, 0.1876], ["F", "2a", 0.6963, 0, 0.98], ["F", "2a", 0.8314, 0, 0.4656], ["F", "4b", 0.1208, 0.2779, 0.2673], ["F", "4b", 0.3804, 0.1563, 0.8261]]}}, "values": {"formation_energy_eV_per_atom": -3.433, "energy_above_hull_meV_per_atom": 14, "band_gap_eV": 2.44, "gap_is_direct": true, "least_direct_gap_eV": 2.44, "density_g_per_cm3": 4.95, "volume_Å3_per_atom": 23.65, "magnetic_order": "ferromagnetic", "kind_of_order_is_decided_in_this_method": false, "net_moment_μB_per_formula_unit": 4.0, "band_gap_with_spin_orbit_eV": 2.29, "dimensions_of_bonding": 3, "is_polar": true, "nearest_neighbours_Å": {"Pu–F": 2.21, "Cs–F": 2.82}, "neighbours": {"Cs1": "7 F at 2.92 to 3.35 Å", "Cs2": "7 F at 2.82 to 3.16 Å", "Pu": "7 F at 2.21 to 2.28 Å", "F1, F2, F4 and F5": "1 Pu at 2.21 to 2.24 Å and 3 Cs at 2.92 to 3.27 Å", "F3": "1 Pu at 2.28 Å and 3 Cs (2 at 2.82 and 1 at 3.35 Å)"}, "lowest_mixture_of_other_formulas": [{"formula": "Cs2PuF6", "space_group": "P-3m1", "share_of_atoms": 0.818, "formation_energy_eV_per_atom": -3.548, "structure_is_from": "OQMD"}, {"formula": "CsF", "space_group": "Fm-3m", "share_of_atoms": 0.182, "formation_energy_eV_per_atom": -2.867, "structure_is_from": "the Materials Project"}], "energy_above_that_mixture_meV_per_atom": -9}, "notes_on_the_results": {"notes": ["DFT reaches this structure both by itself and after a learned potential has taken the relaxation's first steps. No distortion of lower symmetry was looked for, except any that an order of spins or orbitals brings, so the crystal may be unstable against one.", "The crystal lies 14 meV per atom above another structure of this formula, one built by analogy with a form of Cs₃NpF₇, in space group Cm too but with its atoms arranged differently. That structure has a formation energy of −3.447 eV per atom and 24.4 Å³ per atom, and is listed with 11 atoms in its primitive cell. On its own mesh of k-points, that structure's gap is 2.6 eV in r²SCAN+U (a full calculation may find another magnetic order, and a gap that differs by about 1 eV).", "The magnetic order is undecided, since the lowest states are too close to rank with confidence.", "An order of the f orbitals strains the crystal by up to 1.1% and shifts atoms by up to 0.07 Å, which is averaged out in the structure that is given.", "Occupations of the f shells' natural orbitals, out of 1 for each spin, with U = 1 eV on Pu: Pu, majority 0.99 × 4, 0.12, 0.10, 0.06 and minority 0.10, 0.08, 0.07, 0.05 × 2, 0.03 × 2. These 5f orbitals are found without spin–orbit coupling, which would mix them, so the real states are combinations of them.", "The electrons with a U may settle in several states, and this is the lowest that a search found in this cell. The orbitals with a U have less symmetry than the starting structure, and the atoms were free to follow. An order of f orbitals can distort a crystal far more here than it really does.", "The band gap is direct, at the zone-boundary point k = (0, 1, 0). Both edges of the gap belong to the majority spin. The conduction bands are as low at the zone-boundary point k = (0.5, 0.5, 0), to within 0.01 eV. Here k is in the reciprocal axes of the conventional cell."]}, "run_times": {"relaxation_and_ground_state": ["The learned potential PET-OMat, first guess at the structure, which DFT may not use (11 atoms): 8 s on 4 vCPUs (Intel Xeon).", "r²SCAN+U single point, 26 runs (11 atoms, spin-polarised): from 40 s (3×3×3 k-mesh, light settings) to 4.0 min (36 k-points, light settings) on 4 vCPUs, summing to 56 min.", "r²SCAN+U single point, 16 runs (22 atoms, spin-polarised): from 21 s (18 k-points, light settings) to 3.5 min (90 k-points) on 16 vCPUs, summing to 17 min.", "r²SCAN+U search for the lowest filling of the orbitals, 6 runs (11 atoms, 12 k-points, spin-polarised, light settings): 52 s to 5.2 min each on 4 vCPUs, summing to 13 min.", "r²SCAN+U relaxation, 11 runs (spin-polarised): from 23 s (11 atoms, 3×3×3 k-mesh, 2 steps) to 8.2 min (22 atoms, 90 k-points, 2 steps) on 16 vCPUs, summing to 43 min.", "r²SCAN+U relaxation (22 atoms, 90 k-points, spin-polarised, 2 steps): 2.5 min on 32 vCPUs (AMD EPYC).", "r²SCAN+U single point with band energies, 2 runs (11 atoms, 180 k-points, spin-polarised): 67 s (bands at 28 k-points) and 2.2 min (bands at 115 k-points) on 16 vCPUs.", "r²SCAN+U single point with band energies (11 atoms, 3×3×3 k-mesh, bands at 19 k-points, spin-polarised): 2.4 min on 4 vCPUs (Intel Xeon).", "r²SCAN+U+SOC single point with band energies, 2 runs (11 atoms, 3×3×3 k-mesh): 2.1 min (bands at 19 k-points) and 24 min (with a search for the band edges over many further k-points) on 16 vCPUs.", "Together these used 30 vCPU-hours."]}}